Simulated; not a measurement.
{"material": "Fd-3m ZrW₂(111) on I-42m V₃S(101)", "family": "joints between two conductors", "design": {"substrate": "V3S", "film": "ZrW2", "fit": 1}, "method": "One abrupt interface between two stoichiometric slabs in vacuum, at 0 K, with the film strained to the substrate. Indices are on the axes of each space group's standard setting. Each crystal was relaxed beforehand in r²SCAN+rVV10 in VASP. The learned potential PET-MAD ranked its faces and endings, and with D3 chose the arrangement, and but for magnetic metals and some other magnets set the film's thinning and inner displacements and each slab's far face, which DFT holds as they are. r²SCAN+rVV10 in our DFT code (PAW, 480 eV, dipole correction) relaxed up to 6 Å on each side of the interface, and the same atoms of each slab alone, for up to three pairs of endings. The values are those of the pair with the highest work of separation less the cost of its two cuts, which is the potential's less what the bare slabs gain in DFT.", "check_against_measurements": {"summary": "The works were compared with published values for 30 pairs. The 6 pairs of solid elements, whose values rest on estimated surface energies, were 0.27 J/m² off (root mean square), but the 24 of a metal on a carbide, nitride or boride, mostly measured as liquid drops and then raised by 28% (the median by which the solid metals' calculated surface energies exceed their liquids' measured surface tensions), were 1.3 J/m² too high on average, and their differences hardly beat predicting none (1.15 against 1.26 J/m²). The work functions of 41 faces, nearly all of elements, were 0.31 eV off, and 0.11 eV too low on average. Works between other compounds, and the distance, are unchecked. About a fifth of the library was added after this comparison: most of its magnets, ordered alloys and semimetals, every crystal of over 24 atoms, and those with Pr, Nd or a noble gas.", "properties": {"work of separation": {"bar": "missed, with an error in a change of 1.18 J/m², against a bar of 0.45 and 1.44 for predicting no change", "least_change_taken_as_resolved": "1.45 J/m²"}, "contact potential": {"bar": "missed, with an error in a change of 0.41 eV, against a bar of 0.30 and 0.82 for predicting no change", "least_change_taken_as_resolved": "0.45 eV"}}}, "warnings": ["Nothing tests how far the two crystals would react in time, or whether this interface could be grown. Other faces, endings or oxygen contents can give very different values."], "caution": "Some of these results are doubtful; see the notes after them.", "substrate": {"formula": "V3S", "space_group": "I-42m", "lattice_lengths_A": [9.382, 9.382, 4.521], "face": "(101)", "cells_in_the_ending": 1, "outer_planes_before_relaxing": "VS, V₃ at 0.8 Å, V at 1.1 Å, VS at 1.6 Å", "on_the_relaxed_bare_face": "each element's outermost atom lies at a depth of 0.0 Å for S and 0.6 Å for V", "bare_work_function_eV": 4.21}, "film": {"formula": "ZrW2", "space_group": "Fd-3m", "lattice_lengths_A": [7.607, 7.607, 7.607], "face": "(111)", "cells_in_the_ending": 1, "outer_planes_before_relaxing": "W₃, Zr at 1.6 Å, W at 2.2 Å, Zr at 2.7 Å", "on_the_relaxed_bare_face": "each element's outermost atom lies at a depth of 0.0 Å for W and 1.5 Å for Zr", "note": "The lattice lengths are the unstrained crystal's, and the bare levels the strained film's.", "bare_work_function_eV": 5.17}, "fit": "4 cells of ZrW₂(111) on 2 of V₃S(101), with [1-21] along [010], in 97.7 Å² and 168 atoms; the film is strained by +0.7% and −3.2% in the plane and +0.9% along its normal", "values": {"work_of_separation_J_per_m2": 4.96, "shortest_distance_across_A": 2.35, "contact_potential_eV": 0.96}, "standard_errors": {}, "definitions": {"work_of_separation_J_per_m2": "The energy to part the interface into two relaxed slabs, with the film still strained.", "shortest_distance_across_A": "The shortest distance between an atom of the substrate and one of the film.", "contact_potential_eV": "The film's work function less the substrate's, on the bare faces that join."}, "search": ["the learned potential PET-MAD, with D3's dispersion, relaxed 96 placings of 6 pairs of endings, and has a work of separation of 5.28 J/m² for this one", "V₃S ends, before relaxing and in one cell of its face, in VS, V₃ at 0.8 Å, V at 1.1 Å, VS at 1.6 Å", "ZrW₂ ends, before relaxing and in one cell of its face, in W₃, Zr at 1.6 Å, W at 2.2 Å, Zr at 2.7 Å"], "other_endings": ["in the same DFT with V₃S ending in V₂, VS₂ at 0.6 Å, V at 0.9 Å, V₂ at 1.3 Å, which ranks 0.33 J/m² behind: contact potential +1.20 eV and work of separation 4.72 J/m², with a bare work function of 3.96 eV for V₃S and W–V nearest across (its joined cell's furthest atom, of V, moved 1.01 Å)", "in the same DFT with V₃S ending in V₂, VS₂ at 0.6 Å, V at 0.9 Å, V₂ at 1.3 Å and ZrW₂ ending in Zr, W₃ at 1.6 Å, which ranks 1.14 J/m² behind: contact potential −1.15 eV and work of separation 4.16 J/m², with a bare work function of 3.96 eV for V₃S, a bare work function of 2.81 eV for ZrW₂ and W–V nearest across (its joined cell's furthest atom, of V, moved 2.38 Å; less sure, for a rearranged joined cell)"], "bonding": "shortest distance across 2.35 Å (W–S, the film's atom first); contacts within 1.17 times their covalent radii and 0.7 Å of both atoms' shortest: W–S 5.1 per nm² at 2.35–3.02 Å, W–V 42.0 per nm² at 2.45–3.21 Å, Zr–V 3.1 per nm² at 2.85–3.10 Å", "structure": {"cell_A": [[-6.28, 6.971, 0.0], [-7.738, -6.971, 0.0], [0.0, 0.0, 38.4]], "symbols": "V V V S S V V V S V V V V V V S V V V S S V V V S V V V V V V S V V V S S V V V S V V V V V V S V V V S S V V V S V V V V V V S V V V S S V V V S V V V V V V S V V V S S V V V S V V V V V V S Zr W Zr W W W Zr W Zr W W W Zr W Zr W W W Zr W Zr W W W Zr W Zr W W W Zr W Zr W W W Zr W Zr W W W Zr W Zr W W W Zr W Zr W W W Zr W Zr W W W Zr W Zr W W W Zr W Zr W W W", "substrate_atoms": 96, "positions_from_the_learned_potential_A": [[-11.07, -1.49, 7.33], [-8.48, -0.74, 7.22], [-7.89, -3.53, 7.62], [-1.41, 1.52, 7.44], [-5.67, 5.22, 6.97], [-3.73, 0.85, 7.7], [-6.18, 0.52, 8.07], [-4.87, 3.21, 8.26], [-9.31, -2.1, 8.76], [-2.64, 2.9, 8.99], [-11.45, -1.19, 9.52], [-1.78, 0.26, 9.5], [-6.27, 5.12, 9.48], [-7.68, -4.48, 9.82], [-4.41, 1.26, 10.18], [-6.54, 0.27, 10.4], [-4.44, 3.49, 10.92], [-9.57, -2.33, 11.03], [-1.97, 2.02, 11.43], [-10.02, -0.06, 11.56], [-7.36, -2.97, 11.58], [-12.18, -0.88, 11.88], [-7.8, -0.71, 12.18], [-6.35, 1.75, 12.29], [-10.75, -3.37, 12.77], [-4.08, 1.51, 13.01], [-5.25, 4.19, 13.44], [-10.33, -1.18, 13.69], [-8.55, -3.28, 13.66], [-1.48, 1.05, 13.81], [-12.84, -0.15, 14.33], [-7.99, -1.17, 14.49], [-6.04, 2.1, 14.94], [-3.46, 3.38, 15.06], [-3.49, 0.87, 15.55], [-11.37, -1.22, 15.86], [-9.08, -4.54, 15.66], [-5.78, 4.74, 16.05], [-9.26, -2.26, 16.18], [-0.86, 0.27, 16.31], [-4.81, 2.48, 16.84], [-5.55, 0.22, 17.29], [-6.97, 2.66, 17.67], [-4.09, 4.48, 17.76], [-2.62, 2.14, 17.67], [-10.02, -0.61, 17.97], [-7.41, -1.57, 17.92], [-9.44, -2.76, 18.51], [-4.06, -1.49, 7.33], [-1.47, -0.74, 7.22], [-7.16, 3.44, 7.62], [-8.42, 1.52, 7.44], [-6.4, -1.75, 6.97], [-10.74, 0.85, 7.7], [-13.19, 0.52, 8.07], [-5.6, -3.76, 8.26], [-8.58, 4.87, 8.76], [-9.65, 2.9, 8.99], [-4.44, -1.19, 9.52], [-8.79, 0.26, 9.5], [-7.0, -1.85, 9.48], [-6.95, 2.49, 9.82], [-11.42, 1.26, 10.18], [-13.54, 0.27, 10.4], [-5.17, -3.48, 10.92], [-8.84, 4.64, 11.03], [-8.98, 2.02, 11.43], [-3.01, -0.06, 11.56], [-6.63, 4.0, 11.58], [-5.17, -0.88, 11.88], [-0.79, -0.71, 12.18], [-7.08, -5.22, 12.29], [-3.74, -3.37, 12.77], [-11.09, 1.51, 13.01], [-5.97, -2.79, 13.42], [-3.31, -1.17, 13.67], [-7.83, 3.71, 13.62], [-8.5, 1.06, 13.82], [-5.87, -0.16, 14.3], [-7.15, 5.79, 14.42], [-6.76, -4.89, 14.97], [-4.08, -3.62, 14.99], [-10.47, 0.91, 15.57], [-4.36, -1.32, 15.79], [-8.29, 2.46, 15.64], [-6.45, -2.31, 15.89], [-8.39, 4.9, 16.1], [-7.84, 0.27, 16.39], [-5.43, -4.34, 16.77], [-12.38, 0.41, 17.37], [-7.68, -4.31, 17.65], [-4.98, -3.35, 18.8], [-9.58, 1.94, 17.64], [-3.21, -0.55, 17.81], [-0.85, 0.01, 18.73], [-8.92, 4.14, 18.15], [-9.89, -1.64, 31.43], [-5.13, 4.75, 30.94], [-6.89, -1.07, 30.44], [-11.36, -1.95, 28.83], [-9.43, -0.21, 28.82], [-8.83, -2.81, 28.83], [-6.89, -1.08, 27.15], [-9.87, -1.67, 26.61], [-5.11, 4.72, 26.05], [-8.37, -1.38, 24.35], [-10.3, -3.12, 24.38], [-5.84, -2.25, 24.4], [-5.08, 4.71, 22.7], [-6.89, -1.05, 22.13], [-9.81, -1.64, 21.51], [-5.43, -0.79, 19.9], [-7.3, -2.65, 20.11], [-7.83, 0.3, 19.5], [-6.02, 1.85, 31.43], [-9.0, 1.26, 30.94], [-3.03, 2.41, 30.44], [-7.49, 1.54, 28.83], [-5.56, 3.28, 28.82], [-4.96, 0.67, 28.83], [-3.02, 2.4, 27.15], [-6.0, 1.82, 26.61], [-8.98, 1.23, 26.05], [-4.51, 2.11, 24.39], [-6.45, 0.36, 24.35], [-1.97, 1.23, 24.4], [-8.96, 1.22, 22.7], [-3.02, 2.36, 22.22], [-6.02, 1.81, 21.51], [-9.17, -4.49, 20.11], [-3.44, 0.87, 19.98], [-4.01, 3.5, 20.04], [-0.95, 0.11, 31.43], [-3.93, -0.48, 30.94], [-11.97, 0.67, 30.44], [-2.42, -0.2, 28.83], [-8.23, -5.44, 28.82], [-6.17, 5.9, 28.83], [-11.96, 0.66, 27.15], [-0.93, 0.08, 26.61], [-3.9, -0.51, 26.05], [-13.44, 0.35, 24.39], [-7.64, 5.58, 24.4], [-10.9, -0.52, 24.37], [-3.92, -0.51, 22.76], [-11.93, 0.62, 22.18], [-0.88, 0.01, 21.66], [-10.49, 0.99, 19.93], [-12.35, -0.86, 19.89], [-6.71, -5.26, 19.99], [-4.82, -3.38, 31.43], [-7.79, -3.97, 30.94], [-8.1, 4.16, 30.44], [-6.29, -3.69, 28.83], [-4.36, -1.95, 28.82], [-10.04, 2.41, 28.83], [-8.1, 4.15, 27.15], [-4.79, -3.41, 26.61], [-7.77, -4.0, 26.05], [-9.58, 3.84, 24.41], [-11.51, 2.09, 24.39], [-7.03, 2.97, 24.38], [-7.76, -4.01, 22.74], [-8.05, 4.13, 22.23], [-4.79, -3.44, 21.69], [-6.51, 4.4, 19.84], [-8.57, 2.72, 20.05], [-2.87, -1.63, 20.17]], "relaxed_positions_A": [[-11.07, -1.49, 7.33], [-8.48, -0.74, 7.22], [-7.89, -3.53, 7.62], [-1.41, 1.52, 7.44], [-5.67, 5.22, 6.97], [-3.73, 0.85, 7.7], [-6.18, 0.52, 8.07], [-4.87, 3.21, 8.26], [-9.31, -2.1, 8.76], [-2.64, 2.9, 8.99], [-11.45, -1.19, 9.52], [-1.78, 0.26, 9.5], [-6.27, 5.12, 9.48], [-7.68, -4.48, 9.82], [-4.41, 1.26, 10.18], [-6.54, 0.27, 10.4], [-4.44, 3.49, 10.92], [-9.57, -2.33, 11.03], [-1.97, 2.02, 11.43], [-10.02, -0.06, 11.56], [-7.36, -2.97, 11.58], [-12.18, -0.88, 11.88], [-7.8, -0.71, 12.18], [-6.35, 1.75, 12.29], [-10.75, -3.37, 12.77], [-4.09, 1.51, 13.02], [-5.2, 4.18, 13.4], [-10.34, -1.18, 13.68], [-8.54, -3.22, 13.66], [-1.49, 1.13, 13.85], [-12.89, -0.15, 14.31], [-8.06, -1.07, 14.52], [-6.02, 2.07, 14.85], [-3.38, 3.34, 15.06], [-3.47, 0.82, 15.58], [-11.44, -1.27, 15.79], [-9.03, -4.49, 15.71], [-5.83, 4.69, 15.85], [-9.29, -2.2, 16.23], [-0.82, 0.33, 16.41], [-4.89, 2.49, 16.74], [-5.48, 0.13, 17.28], [-5.79, 2.16, 18.83], [-4.12, 4.46, 17.74], [-2.7, 2.21, 17.69], [-9.99, -0.5, 18.05], [-7.43, -1.47, 17.96], [-9.52, -2.67, 18.54], [-4.06, -1.49, 7.33], [-1.47, -0.74, 7.22], [-7.16, 3.44, 7.62], [-8.42, 1.52, 7.44], [-6.4, -1.75, 6.97], [-10.74, 0.85, 7.7], [-13.19, 0.52, 8.07], [-5.6, -3.76, 8.26], [-8.58, 4.87, 8.76], [-9.65, 2.9, 8.99], [-4.44, -1.19, 9.52], [-8.79, 0.26, 9.5], [-7.0, -1.85, 9.48], [-6.95, 2.49, 9.82], [-11.42, 1.26, 10.18], [-13.54, 0.27, 10.4], [-5.17, -3.48, 10.92], [-8.84, 4.64, 11.03], [-8.98, 2.02, 11.43], [-3.01, -0.06, 11.56], [-6.63, 4.0, 11.58], [-5.17, -0.88, 11.88], [-0.79, -0.71, 12.18], [-7.08, -5.22, 12.29], [-3.74, -3.37, 12.77], [-11.1, 1.5, 13.04], [-5.94, -2.82, 13.43], [-3.32, -1.17, 13.65], [-7.83, 3.73, 13.65], [-8.54, 1.15, 13.85], [-5.9, -0.19, 14.27], [-7.29, 5.89, 14.45], [-6.75, -4.86, 14.99], [-4.11, -3.67, 15.06], [-10.47, 0.82, 15.65], [-4.42, -1.35, 15.79], [-8.2, 2.54, 15.74], [-6.52, -2.29, 15.86], [-8.61, 4.85, 16.06], [-7.83, 0.31, 16.41], [-5.43, -4.41, 16.85], [-12.4, 0.31, 17.36], [-7.67, -4.2, 17.67], [-4.8, -3.04, 18.61], [-9.45, 2.11, 17.7], [-3.12, -0.56, 17.81], [-0.81, 0.34, 18.9], [-7.12, 5.3, 17.74], [-9.8, -1.51, 31.52], [-5.04, 4.87, 31.03], [-6.8, -0.95, 30.53], [-11.27, -1.82, 28.91], [-9.34, -0.08, 28.91], [-8.74, -2.69, 28.91], [-6.8, -0.96, 27.24], [-9.77, -1.54, 26.7], [-5.01, 4.84, 26.13], [-8.27, -1.26, 24.45], [-10.2, -3.0, 24.48], [-5.73, -2.13, 24.47], [-4.98, 4.83, 22.79], [-6.79, -0.93, 22.22], [-9.71, -1.53, 21.63], [-5.3, -0.68, 19.95], [-7.14, -2.52, 20.15], [-7.79, 0.35, 19.8], [-5.93, 1.97, 31.52], [-8.91, 1.38, 31.03], [-2.93, 2.54, 30.53], [-7.4, 1.66, 28.91], [-5.47, 3.4, 28.91], [-4.87, 0.8, 28.91], [-2.93, 2.53, 27.24], [-5.91, 1.94, 26.7], [-8.88, 1.36, 26.13], [-4.41, 2.22, 24.48], [-6.34, 0.48, 24.46], [-1.87, 1.34, 24.49], [-8.86, 1.35, 22.76], [-2.91, 2.49, 22.29], [-5.88, 1.92, 21.7], [-9.08, -4.31, 20.17], [-3.36, 1.0, 20.02], [-3.9, 3.67, 20.09], [-0.85, 0.23, 31.52], [-3.83, -0.36, 31.03], [-11.87, 0.79, 30.53], [-2.33, -0.08, 28.91], [-8.13, -5.31, 28.91], [-6.07, 6.02, 28.91], [-11.87, 0.78, 27.24], [-0.83, 0.2, 26.7], [-3.81, -0.39, 26.13], [-13.34, 0.47, 24.48], [-7.54, 5.7, 24.47], [-10.8, -0.39, 24.46], [-3.8, -0.41, 22.79], [-11.82, 0.76, 22.26], [-0.79, 0.14, 21.74], [-10.34, 1.16, 19.97], [-12.26, -0.66, 19.97], [-6.58, -5.08, 20.03], [-4.72, -3.25, 31.52], [-7.7, -3.84, 31.03], [-8.01, 4.28, 30.53], [-6.19, -3.56, 28.91], [-4.26, -1.83, 28.91], [-9.94, 2.54, 28.91], [-8.0, 4.27, 27.24], [-4.7, -3.29, 26.7], [-7.68, -3.87, 26.13], [-9.48, 3.96, 24.48], [-11.41, 2.22, 24.47], [-6.94, 3.09, 24.47], [-7.65, -3.89, 22.82], [-7.97, 4.25, 22.25], [-4.68, -3.3, 21.69], [-6.43, 4.57, 19.96], [-8.41, 2.87, 19.99], [-2.76, -1.58, 20.08]], "largest_force_eV_per_A": 0.064}, "notes_on_the_results": {"warnings": ["The joined cell has rearranged, moving an atom of S in V₃S by 2.0 Å, and another search could end elsewhere.", "The crystals have begun to react or mix, and the values include that. These atoms have lost at least half of their shortest bonds to their own crystal, and are bonded to the other: 1 V of V₃S (from V to W) and 1 V of V₃S (from S to W)."]}, "run_times": ["structure search with the learned potential PET-MAD and D3 (168 atoms): 747 s on 16 vCPUs (AMD EPYC).", "r²SCAN+rVV10 relaxation of a slab in our DFT code, 7 runs (72 to 168 atoms): 57 to 1,661 s each on 16 vCPUs (AMD EPYC, Intel Xeon).", "r²SCAN+rVV10 single point of a slab in our DFT code, 3 runs (168 atoms): 356 to 405 s each on 60 vCPUs (Intel Xeon).", "r²SCAN+rVV10 single point of a slab in our DFT code, 4 runs (72 to 96 atoms): 63 to 200 s each on 16 vCPUs (AMD EPYC, Intel Xeon)."]}